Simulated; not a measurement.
{"property": "how strain changes a hop's barrier", "host": "zinc-blende ZnS", "formula": "ZnS", "defect": "an interstitial Co", "symbol": "Co_i", "method": "Plane-wave PAW DFT, in a supercell of 256 sites with one k-point away from Γ, Gaussian smearing of 0.01 eV and no symmetry, at 0 K and without vibrations, dispersion or spin–orbit coupling. The starts are the lowest form and the highest saddle of the lowest path for long-range travel that a search with elastic bands had found in r²SCAN, without strain and with an older build. r²SCAN relaxed the atoms to 0.005 eV/Å without strain, and to 0.01 at each strain of the series. The saddle, to twice those forces, came from a minimum-mode search that tested its curvature and order once but not its ends, and was mostly followed by relaxations across that mode and our own Newton steps along it. HSE06 and PBEsol each moved the atoms again, without strain. Each method has its own lattice and elastic constants, and its cutoff's middle is 570 eV in r²SCAN, 390 eV in HSE06 and 390 eV in PBEsol. Each relaxed cell was searched for lower electronic states, with an open shell's net spin held. A strained one starts from the unstrained structure and magnetic order, so another form may come lower under strain. Dipoles come from the stress less the perfect supercell's, averaged over the defect's own symmetry. Charged formation energies have Kumagai and Oba's correction, with r²SCAN's static permittivity and its slope in the strain. Their dipoles take the band edge's own slope, in place of the program's estimated offset. A barrier is a plain difference of energies.", "known_error": "This kind missed its check against measurements. The main methods missed five measured migration volumes, all small, by 93% of their mean size on average. Only one was in a host with a gap, germanium, where r²SCAN has the right sign but over twice the size. No saddle's anisotropy was checked. A migration volume can depend on the supercell's size, mostly in oxides and Ge. In r²SCAN a larger supercell changed 13 of 77 migration volumes by over 10% and 0.5 Å³, with a median of 19% among those. Ten of them were among the 32 in oxides, and two among the five in Ge.", "definitions": "Strain and stress are positive in tension. The conventional cell's a lies along x and its b in the plane of x and y, and tensors are listed as xx, yy, zz, yz, xz and xy. The elastic dipole is minus the formation energy's slope in the strain, with the atoms' chemical potentials fixed. The relaxation volume is that energy's slope in the pressure, where 1 Å³ is 6.24 meV/GPa. It's the crystal's change of volume at a fixed number of sites. An atom's listed neighbours are only its nearest, and may leave out bonds that are over about a tenth longer. A charged defect's values depend on where its electrons go, and have the Fermi level tied to the valence band's top unless they name the conduction band. Where a strain splits either edge, dipoles and slopes take its mean. The barrier is the saddle's energy over the lowest form's, which needn't lie beside it, and leaves out the defect's formation. The migration dipole is the saddle's less the mean over the lowest form's orientations, and a positive migration volume means that pressure raises the barrier. Under biaxial strain the crystal is a film on the named plane with a free face, and under uniaxial stress a bar along the named direction with free sides, both by linear elasticity. Slopes are for the printed orientation under each equivalent plane or direction. The series takes at each sign the one that lowers the energy most, as if the defect could turn, and does so for the form and the saddle separately, so it gives the easiest copy of this hop, which needn't be enough for long-range travel. The barrier's slopes hold only while a strain splits the lowest form's orientations by less than kT.", "notes": ["This charge needn't be the stable one at a given Fermi level."], "host_crystal": {"space_group": "F-43m", "a_b_c_Å": {"r²SCAN": [5.39, 5.39, 5.39], "HSE06": [5.425, 5.425, 5.425], "PBEsol": [5.357, 5.357, 5.357]}, "volume_per_atom_Å3": {"r²SCAN": 19.58, "HSE06": 19.96, "PBEsol": 19.21}, "bulk_modulus_GPa": {"r²SCAN": 79, "HSE06": 75, "PBEsol": 79}, "elastic_constants_in_r²SCAN_GPa": {"C11": 107, "C12": 64, "C44": 50}, "band_gap_eV": {"r²SCAN": 2.71, "HSE06": 3.28, "PBEsol": 2.09}, "gap_under_pressure_meV_per_GPa": {"r²SCAN": 58.5, "HSE06": 63.2, "PBEsol": 54.6}}, "lowest_form": {"charge": 2, "net_spin_μB": 3, "structure_in_r²SCAN": {"point_group_within_0.04_Å": "-43m", "in_words": "One Co lies between the sites, with 4 S at 2.31 Å. The largest moments, in μB, are 2.31 on Co, 0.11 on S, 0.11 on S and 0.11 on S.", "nearest_atoms_Å": ["Co 0.00 0.00 0.00", "S -1.33 -1.33 -1.33", "S 1.33 1.33 -1.33", "S 1.33 -1.33 1.33", "S -1.33 1.33 1.33"]}, "Bader_charges_and_volumes_in_r²SCAN": "Co +0.86 e and 11.5 Å³; the perfect host's S -0.97 e and 26.1 Å³; the perfect host's Zn +0.97 e and 13.1 Å³", "elastic_dipole_eV": {"r²SCAN": [10.7, 10.7, 10.7, 0.0, 0.0, 0.0], "HSE06": [11.0, 11.0, 11.0, 0.0, 0.0, 0.0], "PBEsol": [9.1, 9.1, 9.1, 0.0, 0.0, 0.0]}, "relaxation_volume_Å3": {"r²SCAN": 21.7, "HSE06": 23.6, "PBEsol": 18.5}, "relaxation_volume_with_the_Fermi_level_at_the_conduction_band_Å3": {"r²SCAN": 40.5, "HSE06": 43.8, "PBEsol": 36.0}}, "saddle": {"charge": 2, "net_spin_μB": 3, "structure_in_r²SCAN": {"point_group_within_0.04_Å": "3m", "in_words": "One Co lies between the sites, with 3 S at 2.29 Å and 3 Zn at 2.54 Å. The host's other largest moves are Zn by 0.34 Å, Zn by 0.34 Å and Zn by 0.34 Å. The largest moments, in μB, are 2.30 on Co, 0.12 on S, 0.12 on S and 0.12 on S.", "nearest_atoms_Å": ["Co 0.00 0.00 0.00", "S -0.44 -0.44 -2.20", "S 2.20 -0.44 0.44", "S -0.44 2.20 0.44", "Zn 1.00 1.00 2.10", "Zn 1.00 -2.10 -1.00", "Zn -2.10 1.00 -1.00"]}, "Bader_charges_and_volumes_in_r²SCAN": "Co +0.84 e and 11.8 Å³", "elastic_dipole_eV": {"r²SCAN": [9.7, 9.7, 9.7, 0.5, 0.5, -0.5], "HSE06": [10.3, 10.3, 10.3, 0.6, 0.6, -0.6], "PBEsol": [8.6, 8.6, 8.6, 0.3, 0.3, -0.3]}, "relaxation_volume_Å3": {"r²SCAN": 19.9, "HSE06": 22.0, "PBEsol": 17.5}, "relaxation_volume_with_the_Fermi_level_at_the_conduction_band_Å3": {"r²SCAN": 38.6, "HSE06": 42.3, "PBEsol": 34.9}}, "hop": {"largest_moves_between_its_ends": "Co by (-1.4, -1.3, 1.3) Å", "barrier_eV": {"r²SCAN": 0.67, "HSE06": 0.74, "PBEsol": 0.62}, "migration_dipole_eV": {"r²SCAN": [-0.9, -0.9, -0.9, 0.5, 0.5, -0.5], "HSE06": [-0.7, -0.7, -0.7, 0.6, 0.6, -0.6], "PBEsol": [-0.5, -0.5, -0.5, 0.3, 0.3, -0.3]}, "migration_volume_Å3": {"r²SCAN": -1.9, "HSE06": -1.5, "PBEsol": -1.1}, "slopes_of_the_barrier": {"meV_per_%_of_biaxial_strain": {"(0 0 1), (0 1 0), (1 0 0)": {"r²SCAN": 7, "HSE06": 6, "PBEsol": 4}}, "meV_per_%_of_strain_under_uniaxial_stress": {"[1 1 0], [1 0 -1], [0 1 -1]": {"r²SCAN": 8, "HSE06": 9, "PBEsol": 5}, "[1 -1 0], [0 1 1], [1 0 1]": {"r²SCAN": -1, "HSE06": -3, "PBEsol": 0}}}, "classical_rates_with_an_assumed_prefactor_of_1e13_per_s": {"at_400_°C": {"log10_of_hops_per_s": {"r²SCAN": 8.0, "HSE06": 7.5, "PBEsol": 8.4}, "factor_at_1_GPa_of_pressure": {"r²SCAN": 1.2, "HSE06": 1.2, "PBEsol": 1.1}, "range_of_the_methods_in_decades": 0.9}}}, "agreement_of_the_methods": "Each of the defect's volumes and slopes has 3 methods. Of the 6 that aren't close to zero, they agree on every sign, and their range is a median 21% of the largest size. With r²SCAN in a supercell of 512 sites with its own shape and k-point, the migration volume is -1.9 Å³ against -1.9, which differs by 0% of the host's volume per atom. Its dipole's components change by up to 0.0 eV and its principal values by 0.0, of at most 1.8. The barrier there is 0.68 eV against 0.67, a change of 0.8%.", "series_in_r²SCAN": {"hydrostatic_pressure": {"volume_change_%": [-1.5, 0.0, 1.5], "pressure_GPa": [1.22, 0.0, -1.14], "lowest_form": {"mean_distance_from_Co_to_its_4_nearest_S_Å": [2.299, 2.305, 2.31]}, "saddle": {"mean_distance_from_Co_to_its_3_nearest_S_Å": [2.27, 2.29, 2.311]}, "barrier_eV": [0.661, 0.673, 0.689]}, "biaxial_strain_on_(0 0 1)_unless_another_is_named": {"strain_%": [-2.0, -1.0, 0.0, 1.0, 2.0], "stress_GPa": [-2.03, -0.98, 0.0, 0.92, 1.78], "volume_change_per_unit_strain": 0.8, "lowest_form": {"mean_distance_from_Co_to_its_4_nearest_S_Å": [2.299, 2.302, 2.305, 2.308, 2.311]}, "saddle": {"mean_distance_from_Co_to_its_3_nearest_S_Å": [2.266, 2.277, 2.29, 2.299, 2.304]}, "barrier_eV": [0.653, 0.664, 0.673, 0.678, 0.676]}, "uniaxial_stress_along_[1 1 0]_unless_another_is_named": {"strain_%": [-1.0, 0.0, 1.0], "stress_GPa": [-0.99, 0.0, 0.96], "volume_change_per_unit_strain": 0.41, "lowest_form": {"mean_distance_from_Co_to_its_4_nearest_S_Å": [2.304, 2.305, 2.307]}, "saddle": {"direction": ["[1 1 0]", null, "[1 -1 0]"], "mean_distance_from_Co_to_its_3_nearest_S_Å": [2.283, 2.29, 2.292]}, "barrier_eV": [0.664, 0.673, 0.672]}}, "run_times": ["r²SCAN relaxation and search for lower states of the perfect supercell, in the DFT code, 2 runs (256 to 512 atoms): 295 to 1,122 s each on 32 vCPUs (AMD EPYC, Intel Xeon).", "r²SCAN relaxation and search for lower states, in the DFT code, 2 runs (257 to 513 atoms): 941 to 2,494 s each on 32 vCPUs (AMD EPYC, AMD EPYC 9755).", "r²SCAN relaxations and searches for lower states under strain of the perfect supercell, in the DFT code, 4 runs (256 atoms): 405 to 929 s each on 32 vCPUs (AMD EPYC, Intel Xeon).", "r²SCAN relaxations and searches for lower states under strain, in the DFT code (257 atoms): 5,467 s on 32 vCPUs (AMD EPYC 9755).", "r²SCAN saddle search and search for lower states, in the DFT code, 2 runs (257 to 513 atoms): 2,467 to 3,080 s each on 32 vCPUs (AMD EPYC).", "r²SCAN saddle searches and searches for lower states under strain, in the DFT code (257 atoms): 9,642 s on 32 vCPUs (AMD EPYC 9755).", "HSE06 relaxation and search for lower states of the perfect supercell, in the DFT code (256 atoms): 50 s on one H200.", "HSE06 relaxation and search for lower states, in the DFT code (257 atoms): 85 s on one H100.", "HSE06 saddle search and search for lower states, in the DFT code (257 atoms): 117 s on one H100.", "PBEsol relaxation and search for lower states of the perfect supercell, in the DFT code (256 atoms): 278 s on 16 vCPUs (Intel Xeon).", "PBEsol relaxation and search for lower states, in the DFT code (257 atoms): 619 s on 16 vCPUs (AMD EPYC 9755).", "PBEsol saddle search and search for lower states, in the DFT code (257 atoms): 1,364 s on 16 vCPUs (Intel Xeon Platinum 8488C).", "r²SCAN relaxation and search for lower states of the perfect supercell, in the DFT code, in which at least one calculation stopped for want of memory (512 atoms): 430 s on 32 vCPUs (AMD EPYC).", "r²SCAN relaxation and search for lower states, in the DFT code, in which at least one calculation stopped for want of memory: 556 s on 32 vCPUs (Intel Xeon 6975P-C).", "r²SCAN saddle search and search for lower states, in the DFT code, in which at least one calculation stopped for want of memory: 719 s on 32 vCPUs (Intel Xeon 6975P-C)."]}